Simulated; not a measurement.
{"title": "Zn in place of In, by its depth in InP(001)-2×4 with mixed dimers", "sort": "surface segregation", "process": "epitaxy on InP from the vapour, or its doping, pretreatment or contamination", "equation": "Zn (deep) + In (shallow) → Zn (shallow) + In (deep)", "surface": "InP(001)-2×4 with mixed dimers: one In–P dimer on a whole layer of paired In atoms. It is clean.", "series": [{"series": "surface segregation, as the dopant changes (its sublattice: cation sites; crystal: InP; face: (001)-2×4 with mixed dimers; cover: none)", "what_changes": "the dopant", "here": "Zn"}, {"series": "surface segregation, as the crystal changes (dopant: Zn; its sublattice: cation sites; face: (001)-2×4 with mixed dimers; cover: none)", "what_changes": "the crystal", "here": "InP"}, {"series": "surface segregation, as the face changes (dopant: Zn; its sublattice: cation sites; crystal: InP; cover: none)", "what_changes": "the face", "here": "(001)-2×4 with mixed dimers"}], "method": {"slab": "The slab has 11 atomic layers, and was built at the bulk's r²SCAN+rVV10 lattice constants. Its lowest two layers are held, as is the underside's ending of H on three dangling bonds in four. The top's reconstruction and cover were chosen, and weren't tested against others. The dopant was relaxed from the lattice's sites. No other form, such as an interstitial, was searched for. For this record DFT relaxed all but the 56 held atoms of the slab's 188 (In₈₁ZnP₈₂H₂₄), in a periodic cell of 16.65 by 16.65 Å at 90° (2.77 nm²) that is 27.5 Å high.", "dft": "Plane-wave PAW DFT in our DFT code, with a cutoff of 510 eV (around which the plane waves fade out), the single k-point (0.25, 0.25), Gaussian smearing of 0.02 eV and a dipole correction. Structures were converged on r²SCAN+rVV10's own forces, to 0.03 eV/Å unless a doubt says otherwise, by our optimiser, in which a learned potential only chooses the next point. Each energy is then a single point with a search for lower electronic states, magnetic ones included. The values in HSE06-D3(BJ), rev-vdW-DF2 and RPBE are such single points on r²SCAN+rVV10's structures, and not those methods' own minima or saddles. RPBE has no dispersion term, so can put a state that dispersion binds, as it does a large adsorbed molecule, far too high.", "search": "Each slab was relaxed by DFT from the built lattice, with no search for rebuilt forms, so a lower form may exist.", "warnings": "The optimiser's points go through the program's interface for dynamics, which can warn of a trajectory's energy whenever the search jumps to an unrelated structure. A real change of electronic state at a given structure shows against its single point, and is then listed as a doubt."}, "known_errors": ["This sort of step missed our check against measurements. Against 6 measured segregation enthalpies on Si(001) and Ge(001), r²SCAN+rVV10 was off by 0.29 eV on average (53% of their mean size), and too low in 4. On the same structures the error was 0.30 eV (53%) in HSE06-D3(BJ), 0.26 eV (47%) in rev-vdW-DF2, 0.28 eV (51%) in RPBE. Of 9 differences over 0.3 eV between those cases, r²SCAN+rVV10 had the right sign in 8, and was off by 0.39 eV (72%) on average. The references are all one laboratory's, from growth that may not have reached equilibrium, and no compound was checked.", "On our structures, mostly of non-metals, VASP's single points repeated 133 of r²SCAN+rVV10's barriers to 0.008 eV on average (1% of their mean size), and 159 reaction energies to 0.012 eV (1%). A finer k-mesh moved such values by under 0.01 eV on average (under 1%), and by 0.17 eV at most.", "Segregation energies can depend more on the k-mesh than that average, where the dopant gives a carrier. A dopant can also give its carrier to the surface's own states, and its energy then needn't have levelled off by the deep reference's layer.", "Energies are electronic ones, extrapolated to no smearing, with no zero-point, thermal or entropy terms and no spin–orbit coupling. They hold for this slab and coverage, and the slab's size wasn't varied for this case."], "doubts": ["Some of these results are doubtful; see the notes after them."], "values": [{"quantity": "segregation energy to the top atomic layer", "definition": "The neutral slab's energy with the Zn atom there, less that with it in the sixth atomic layer, so it's negative where the shallower site is favoured. There is one Zn atom to 277 Å² of the face, so neither state is the dilute bulk's. Where a layer has several such sites, the lowest counts.", "eV": {"r²SCAN+rVV10": 0.06, "HSE06-D3(BJ)": 0.02, "rev-vdW-DF2": 0.01, "RPBE": -0.08}, "agreement": "The slab's 3 methods with dispersion agree on the sign, and span 0.05 eV. RPBE, without dispersion, has the opposite sign to r²SCAN+rVV10."}, {"quantity": "segregation energy to the second atomic layer (a fourfold site next to one cation)", "definition": "As for the value before, at this site.", "eV": {"r²SCAN+rVV10": 0.0, "HSE06-D3(BJ)": -0.04, "rev-vdW-DF2": 0.0, "RPBE": -0.1}, "agreement": "The slab's 3 methods with dispersion span 0.04 eV."}, {"quantity": "segregation energy to the second atomic layer (a fourfold site next to two cations)", "definition": "As for the value before, at this site.", "eV": {"r²SCAN+rVV10": -0.05, "HSE06-D3(BJ)": -0.09, "rev-vdW-DF2": -0.05, "RPBE": -0.13}, "agreement": "The slab's 3 methods with dispersion agree on the sign, and span 0.04 eV. RPBE, without dispersion, has the same sign as r²SCAN+rVV10."}, {"quantity": "segregation energy to the second atomic layer (a threefold site next to one cation)", "definition": "As for the value before, at this site.", "eV": {"r²SCAN+rVV10": -0.28, "HSE06-D3(BJ)": -0.31, "rev-vdW-DF2": -0.28, "RPBE": -0.37}, "agreement": "The slab's 3 methods with dispersion agree on the sign, and span 0.03 eV, or 11% of r²SCAN+rVV10's value. RPBE, without dispersion, has the same sign as r²SCAN+rVV10."}, {"quantity": "segregation energy to the fourth atomic layer", "definition": "As for the value before, at this site.", "eV": {"r²SCAN+rVV10": -0.12, "HSE06-D3(BJ)": -0.14, "rev-vdW-DF2": -0.07, "RPBE": -0.07}, "agreement": "The slab's 3 methods with dispersion agree on the sign, and span 0.07 eV, or 58% of r²SCAN+rVV10's value. RPBE, without dispersion, has the same sign as r²SCAN+rVV10."}], "states": {"about": "All of these are r²SCAN+rVV10's, unless a key names another method. An atom's number is its place in the cell, and a bonded neighbour is any atom within about 1.3 times the sum of the covalent radii, which at a saddle can be a mere contact. Atoms' moments are Hirshfeld's. A slab's gap and edges are those of the whole thin slab at its k-points, surface states and underside included, so they aren't the material's own. Those points omit Γ, so they can overstate even the slab's gap, and serve only to compare states. The dipole is the whole cell's, and is positive where its positive end is on top.", "each": [{"state": "Zn in the top atomic layer", "formula": "In₈₁ZnP₈₂H₂₄", "forms_relaxed_by_dft": 1, "bonded_neighbours_Å": {"Zn2": "P3 2.31, In11 2.73, In10 2.73"}, "bader_charges_e": {"Zn2": 0.28}, "moments_muB": {"cell": 1.0, "In11": 0.2, "In10": 0.2}, "gap_eV": {"r²SCAN+rVV10": 0.43, "HSE06-D3(BJ)": 0.64}, "band_edges_from_the_vacuum_eV": {"r²SCAN+rVV10": {"highest_filled": -4.64, "lowest_empty": -4.21}, "HSE06-D3(BJ)": {"highest_filled": -4.68, "lowest_empty": -4.04}}, "dipole_e_Å": 0.18, "positions_Å": "Zn2 8.39 7.71 21.22; P3 8.39 9.97 21.71; In10 6.29 6.28 20.21; In11 10.49 6.29 20.21"}, {"state": "Zn in the second atomic layer (a fourfold site next to one cation)", "formula": "In₈₁ZnP₈₂H₂₄", "forms_relaxed_by_dft": 1, "bonded_neighbours_Å": {"Zn14": "P3 2.34, P30 2.36, P34 2.36"}, "bader_charges_e": {"Zn14": 0.6}, "moments_muB": {"cell": 1.0, "In13": 0.45, "P29": 0.14, "P33": 0.14}, "gap_eV": {"r²SCAN+rVV10": 0.55, "HSE06-D3(BJ)": 0.81}, "band_edges_from_the_vacuum_eV": {"r²SCAN+rVV10": {"highest_filled": -4.7, "lowest_empty": -4.15}, "HSE06-D3(BJ)": {"highest_filled": -4.77, "lowest_empty": -3.96}}, "dipole_e_Å": 0.22, "positions_Å": "P3 8.41 10.05 21.61; Zn14 6.90 10.33 19.85; P30 6.26 8.38 18.68; P34 6.31 12.38 18.84"}, {"state": "Zn in the second atomic layer (a fourfold site next to two cations)", "formula": "In₈₁ZnP₈₂H₂₄", "forms_relaxed_by_dft": 1, "bonded_neighbours_Å": {"Zn10": "P26 2.33, P30 2.36, In9 2.71, In2 2.79"}, "bader_charges_e": {"Zn10": 0.38}, "moments_muB": {"cell": 1.0, "In2": 0.23, "In11": 0.18, "Zn10": 0.14}, "gap_eV": {"r²SCAN+rVV10": 0.56, "HSE06-D3(BJ)": 0.79}, "band_edges_from_the_vacuum_eV": {"r²SCAN+rVV10": {"highest_filled": -4.51, "lowest_empty": -3.95}, "HSE06-D3(BJ)": {"highest_filled": -4.54, "lowest_empty": -3.75}}, "dipole_e_Å": 0.25, "positions_Å": "In2 8.24 7.49 21.14; In9 3.41 6.25 19.97; Zn10 6.12 6.27 19.80; P26 6.36 4.22 18.71; P30 6.33 8.27 18.58"}, {"state": "Zn in the second atomic layer (a threefold site next to one cation)", "formula": "In₈₁ZnP₈₂H₂₄", "forms_relaxed_by_dft": 1, "bonded_neighbours_Å": {"Zn9": "P29 2.30, P25 2.30, In10 2.79"}, "bader_charges_e": {"Zn9": 0.47}, "moments_muB": {"cell": 1.0, "In2": 0.17, "In10": 0.16, "In11": 0.15}, "gap_eV": {"r²SCAN+rVV10": 0.45, "HSE06-D3(BJ)": 0.65}, "band_edges_from_the_vacuum_eV": {"r²SCAN+rVV10": {"highest_filled": -4.61, "lowest_empty": -4.17}, "HSE06-D3(BJ)": {"highest_filled": -4.65, "lowest_empty": -4.0}}, "dipole_e_Å": 0.23, "positions_Å": "Zn9 2.93 6.24 19.56; In10 5.63 6.27 20.25; P25 2.24 4.14 18.92; P29 2.24 8.33 18.88"}, {"state": "Zn in the fourth atomic layer", "formula": "In₈₁ZnP₈₂H₂₄", "forms_relaxed_by_dft": 5, "bonded_neighbours_Å": {"Zn46": "P62 2.38, P58 2.38, P30 2.43, P29 2.47"}, "bader_charges_e": {"Zn46": 0.66}, "moments_muB": {"cell": 1.0, "In10": 0.17, "In2": 0.15, "In11": 0.15}, "gap_eV": {"r²SCAN+rVV10": 0.33, "HSE06-D3(BJ)": 0.6}, "band_edges_from_the_vacuum_eV": {"r²SCAN+rVV10": {"highest_filled": -4.61, "lowest_empty": -4.28}, "HSE06-D3(BJ)": {"highest_filled": -4.73, "lowest_empty": -4.12}}, "dipole_e_Å": 0.42, "positions_Å": "P29 2.27 8.40 18.74; P30 6.23 8.33 18.46; Zn46 4.17 8.32 17.17; P58 4.21 6.35 15.84; P62 4.22 10.28 15.83"}, {"state": "Zn in the sixth atomic layer", "formula": "In₈₁ZnP₈₂H₂₄", "forms_relaxed_by_dft": 2, "bonded_neighbours_Å": {"Zn74": "P90 2.38, P94 2.38, P59 2.38, P58 2.41"}, "bader_charges_e": {"Zn74": 0.69}, "moments_muB": {"cell": 1.0, "In10": 0.17, "In2": 0.16, "In11": 0.16}, "gap_eV": {"r²SCAN+rVV10": 0.2, "HSE06-D3(BJ)": 0.5}, "band_edges_from_the_vacuum_eV": {"r²SCAN+rVV10": {"highest_filled": -4.51, "lowest_empty": -4.3}, "HSE06-D3(BJ)": {"highest_filled": -4.65, "lowest_empty": -4.15}}, "dipole_e_Å": 0.62, "positions_Å": "P58 4.34 6.22 15.63; P59 8.26 6.23 15.54; Zn74 6.28 6.23 14.21; P90 6.28 4.29 12.83; P94 6.32 8.21 12.90"}]}, "notes_on_the_results": {"doubts": ["As DFT relaxed the state “Zn in the second atomic layer (a fourfold site next to one cation)”, In13–Zn14 parted.", "The slab is bonded otherwise in the state “Zn in the second atomic layer (a fourfold site next to one cation)” than in “Zn in the sixth atomic layer” (In13–Zn14 parted), so the energy between them includes that rebuilding.", "In the deep reference the dopant's carrier lies mostly on atoms of the surface. So that is no neutral dopant in the bulk, and each value depends on the reference's depth, through the two charges' attraction."]}, "run_times": ["r²SCAN+rVV10 relaxation in our DFT code, with the learned potential PET-MAD choosing the steps, 11 runs (188 atoms): 877 to 10,527 s each on 32 vCPUs (AMD EPYC, Intel Xeon).", "r²SCAN+rVV10 single point in our DFT code, with a search for lower electronic states, 11 runs (188 atoms): 336 to 1,793 s each on 32 vCPUs (AMD EPYC, Intel Xeon).", "rev-vdW-DF2 single point in our DFT code, with a search for lower electronic states, 6 runs (188 atoms): 628 to 1,524 s each on 32 vCPUs (AMD EPYC 9755, Intel Xeon).", "RPBE single point in our DFT code, with a search for lower electronic states, 6 runs (188 atoms): 272 to 1,429 s each on 32 vCPUs (Intel Xeon).", "HSE06-D3(BJ) single point in our DFT code, with a search for lower electronic states, 6 runs (188 atoms): 1,703 to 3,549 s each on 32 vCPUs (AMD EPYC 9755, Intel Xeon)."]}